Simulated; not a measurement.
{"series": "Ions by the loss of Cl from GeHₙCl2, in the gas", "what_changes": "the number of H ligands, n", "about": "These values are gathered from the members' own records, and the series may have further members that aren't given here. A pair of members is compared in the methods that have both. The methods disagree on it if two put it in opposite orders, each by more than any stated margin, and it's otherwise too close to tell if one is within that margin. Signs are counted likewise. A percentage is null where the mean size is within the margin. Agreement between methods doesn't show that they're right.", "quantities": [{"quantity": "the threshold at 0 K of dissociative attachment, with the electron on what is lost, in eV", "methods_and_checks": ["A threshold is the least energy that an electron has to bring for the parts at rest, with no barrier or resonance calculated, and a negative one means that the step gives out energy. Single points in PySCF, in a triple-zeta basis with diffuse functions (quadruple zeta for CCSD(T)), on ωB97X-D3(BJ) structures, with a shared spin–orbit shift and, unless the value is vertical, zero-point energy. A member may never have been made. Each ion has the lowest form that any start reached. Other isomers weren't searched for, and may lie lower. Thresholds of attachment aren't checked against measurements."], "members": [{"member": "e⁻ + GeCl2 → GeCl + Cl⁻", "ωB97M-V": 0.48, "PBE0-D3(BJ)": 0.55, "r²SCAN-D4": 0.55, "B2GP-PLYP-D3(BJ)": 0.53, "CCSD(T)": 0.5}, {"member": "e⁻ + GeHCl2 → GeHCl + Cl⁻", "ωB97M-V": -1.05, "PBE0-D3(BJ)": -0.83, "r²SCAN-D4": -0.77, "B2GP-PLYP-D3(BJ)": -0.94, "CCSD(T)": -1.0}, {"member": "e⁻ + GeH2Cl2 → GeH2Cl + Cl⁻", "ωB97M-V": 0.48, "PBE0-D3(BJ)": 0.52, "r²SCAN-D4": 0.45, "B2GP-PLYP-D3(BJ)": 0.55, "CCSD(T)": 0.56}], "agreement": {"margin": 0.05, "all methods": {"on_each_member's_sign": {"agree": 3, "disagree": 0}, "on_each_pair's_order": {"agree": 2, "disagree": 1}}, "PBE0-D3(BJ) against ωB97M-V": {"on_each_member's_sign": {"agree": 3, "disagree": 0}, "on_each_pair's_order": {"agree": 2, "disagree": 0, "too_close_to_tell": 1}, "mean_difference": 0.11, "mean_absolute_difference_as_percent_of_the_mean_size": 16.4, "mean_absolute_difference_in_changes_between_members_as_percent_of_their_mean_size": 11.8}, "r²SCAN-D4 against ωB97M-V": {"on_each_member's_sign": {"agree": 3, "disagree": 0}, "on_each_pair's_order": {"agree": 2, "disagree": 0, "too_close_to_tell": 1}, "mean_difference": 0.107, "mean_absolute_difference_as_percent_of_the_mean_size": 18.9, "mean_absolute_difference_in_changes_between_members_as_percent_of_their_mean_size": 20.3}, "B2GP-PLYP-D3(BJ) against ωB97M-V": {"on_each_member's_sign": {"agree": 3, "disagree": 0}, "on_each_pair's_order": {"agree": 2, "disagree": 0, "too_close_to_tell": 1}, "mean_difference": 0.0767, "mean_absolute_difference_as_percent_of_the_mean_size": 11.4, "mean_absolute_difference_in_changes_between_members_as_percent_of_their_mean_size": 3.9}, "CCSD(T) against ωB97M-V": {"on_each_member's_sign": {"agree": 3, "disagree": 0}, "on_each_pair's_order": {"agree": 2, "disagree": 0, "too_close_to_tell": 1}, "mean_difference": 0.05, "mean_absolute_difference_as_percent_of_the_mean_size": 7.5, "mean_absolute_difference_in_changes_between_members_as_percent_of_their_mean_size": 3.9}}}, {"quantity": "the threshold at 0 K of dissociative ionisation, in eV", "methods_and_checks": ["A threshold is the least energy that an electron has to bring for the parts at rest, with no barrier or resonance calculated, and a negative one means that the step gives out energy. Single points in PySCF, in a triple-zeta basis with diffuse functions (quadruple zeta for CCSD(T)), on ωB97X-D3(BJ) structures, with a shared spin–orbit shift and, unless the value is vertical, zero-point energy. A member may never have been made. Each ion has the lowest form that any start reached. Other isomers weren't searched for, and may lie lower. The check that follows covers only the members that are marked as within it. On 16 measured thresholds of dissociative ionisation (of halomethanes, three hydrides and three carbonyls), ωB97M-V is off by a mean of 0.25 eV (2.1%), which passes the limit of 3% that was set beforehand, as do its trends."], "members": [{"member": "e⁻ + GeCl2 → GeCl⁺ + Cl + 2 e⁻", "ωB97M-V": 11.38, "PBE0-D3(BJ)": 11.49, "r²SCAN-D4": 11.6, "B2GP-PLYP-D3(BJ)": 11.38, "CCSD(T)": 11.4}, {"member": "e⁻ + GeHCl2 → GeHCl⁺ + Cl + 2 e⁻", "ωB97M-V": 11.9, "PBE0-D3(BJ)": 11.97, "r²SCAN-D4": 12.05, "B2GP-PLYP-D3(BJ)": 11.88, "CCSD(T)": 11.95}, {"member": "e⁻ + GeH2Cl2 → GeH2Cl⁺ + Cl + 2 e⁻", "ωB97M-V": 12.01, "PBE0-D3(BJ)": 12.05, "r²SCAN-D4": 12.13, "B2GP-PLYP-D3(BJ)": 11.99, "CCSD(T)": 12.05}], "agreement": {"margin": 0.05, "all methods": {"on_each_member's_sign": {"agree": 3, "disagree": 0}, "on_each_pair's_order": {"agree": 3, "disagree": 0}}, "PBE0-D3(BJ) against ωB97M-V": {"on_each_member's_sign": {"agree": 3, "disagree": 0}, "on_each_pair's_order": {"agree": 3, "disagree": 0}, "mean_difference": 0.0733, "mean_absolute_difference_as_percent_of_the_mean_size": 0.6, "mean_absolute_difference_in_changes_between_members_as_percent_of_their_mean_size": 11.1}, "r²SCAN-D4 against ωB97M-V": {"on_each_member's_sign": {"agree": 3, "disagree": 0}, "on_each_pair's_order": {"agree": 3, "disagree": 0}, "mean_difference": 0.163, "mean_absolute_difference_as_percent_of_the_mean_size": 1.4, "mean_absolute_difference_in_changes_between_members_as_percent_of_their_mean_size": 15.9}, "B2GP-PLYP-D3(BJ) against ωB97M-V": {"on_each_member's_sign": {"agree": 3, "disagree": 0}, "on_each_pair's_order": {"agree": 3, "disagree": 0}, "mean_difference": -0.0133, "mean_absolute_difference_as_percent_of_the_mean_size": 0.1, "mean_absolute_difference_in_changes_between_members_as_percent_of_their_mean_size": 3.2}, "CCSD(T) against ωB97M-V": {"on_each_member's_sign": {"agree": 3, "disagree": 0}, "on_each_pair's_order": {"agree": 3, "disagree": 0}, "mean_difference": 0.0367, "mean_absolute_difference_as_percent_of_the_mean_size": 0.3, "mean_absolute_difference_in_changes_between_members_as_percent_of_their_mean_size": 4.8}}}, {"quantity": "the threshold at 0 K of dissociative attachment, with the electron on what remains, in eV", "methods_and_checks": ["A threshold is the least energy that an electron has to bring for the parts at rest, with no barrier or resonance calculated, and a negative one means that the step gives out energy. Single points in PySCF, in a triple-zeta basis with diffuse functions (quadruple zeta for CCSD(T)), on ωB97X-D3(BJ) structures, with a shared spin–orbit shift and, unless the value is vertical, zero-point energy. A member may never have been made. Each ion has the lowest form that any start reached. Other isomers weren't searched for, and may lie lower. Thresholds of attachment aren't checked against measurements."], "members": [{"member": "e⁻ + GeCl2 → GeCl⁻ + Cl", "ωB97M-V": 2.85, "PBE0-D3(BJ)": 2.74, "r²SCAN-D4": 2.72, "B2GP-PLYP-D3(BJ)": 2.8, "CCSD(T)": 2.73}, {"member": "e⁻ + GeHCl2 → GeHCl⁻ + Cl", "ωB97M-V": 1.29, "PBE0-D3(BJ)": 1.35, "r²SCAN-D4": 1.38, "B2GP-PLYP-D3(BJ)": 1.32, "CCSD(T)": 1.24}, {"member": "e⁻ + GeH2Cl2 → GeH2Cl⁻ + Cl", "ωB97M-V": 1.73, "PBE0-D3(BJ)": 1.8, "r²SCAN-D4": 1.79, "B2GP-PLYP-D3(BJ)": 1.81, "CCSD(T)": 1.77}], "agreement": {"margin": 0.05, "all methods": {"on_each_member's_sign": {"agree": 3, "disagree": 0}, "on_each_pair's_order": {"agree": 3, "disagree": 0}}, "PBE0-D3(BJ) against ωB97M-V": {"on_each_member's_sign": {"agree": 3, "disagree": 0}, "on_each_pair's_order": {"agree": 3, "disagree": 0}, "mean_difference": 0.00667, "mean_absolute_difference_as_percent_of_the_mean_size": 4.1, "mean_absolute_difference_in_changes_between_members_as_percent_of_their_mean_size": 11.5}, "r²SCAN-D4 against ωB97M-V": {"on_each_member's_sign": {"agree": 3, "disagree": 0}, "on_each_pair's_order": {"agree": 3, "disagree": 0}, "mean_difference": 0.00667, "mean_absolute_difference_as_percent_of_the_mean_size": 4.8, "mean_absolute_difference_in_changes_between_members_as_percent_of_their_mean_size": 14.1}, "B2GP-PLYP-D3(BJ) against ωB97M-V": {"on_each_member's_sign": {"agree": 3, "disagree": 0}, "on_each_pair's_order": {"agree": 3, "disagree": 0}, "mean_difference": 0.02, "mean_absolute_difference_as_percent_of_the_mean_size": 2.7, "mean_absolute_difference_in_changes_between_members_as_percent_of_their_mean_size": 8.3}, "CCSD(T) against ωB97M-V": {"on_each_member's_sign": {"agree": 3, "disagree": 0}, "on_each_pair's_order": {"agree": 3, "disagree": 0}, "mean_difference": -0.0433, "mean_absolute_difference_as_percent_of_the_mean_size": 3.6, "mean_absolute_difference_in_changes_between_members_as_percent_of_their_mean_size": 10.3}}}]}